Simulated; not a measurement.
{"formula": "ZrTiO4", "space_group": "I4_1md", "property": "Bader charges", "method": {"name": "r²SCAN, with Bader's analysis of the density", "program": "our DFT code", "known_error": "In our tests on over 100 crystals, our DFT code's and VASP's mean charges of an element differed by 0.01 e in the median, and by about 0.3 e at most, in perchlorates, where our DFT code's match a calculation with all the electrons."}, "notes": ["A Bader charge is not an oxidation state: in a salt it's usually smaller, and in an alloy it also counts how the atoms share the space.", "Our own script averages the atoms' charges, and gives any maximum of the density on a bond between two like atoms of a non-metal or metalloid to those atoms.", "The remaining notes are on the crystal's structure and ground state.", "The gap in r²SCAN is typically 20 to 30% too narrow, by our tests."], "values": {"mean_charges_e": {"Zr": 2.7, "Ti": 2.38, "O": -1.27}, "mean_basin_volumes_Å3": {"Zr": 10.0, "Ti": 7.0, "O": 13.2}}, "structure": {"cell": {"a": 6.696, "c": 6.219}, "sites": [["Zr", "4a", 0, 0, 0], ["Ti", "4a", 0, 0, 0.4996], ["O", "8b", 0, 0.1915, 0.2669], ["O", "8b", 0, 0.1964, 0.7361]], "relaxed_in": "r²SCAN", "starting_structure": "a calculated one from the Alexandria database"}, "ground_state": {"method": "r²SCAN", "program": "our DFT code", "energy_above_hull_meV_per_atom": 63, "magnetic_order": "none"}, "notes_on_the_results": {"notes": ["The remaining notes are on the crystal's structure and ground state.", "Another structure of this formula, one from Alexandria in space group P2/c, lies 59 meV per atom below the crystal."]}, "run_times": {"this_property": ["Our DFT code, r²SCAN single point with Bader charges (12 atoms, 256 k-points): 16 s on 4 vCPUs (AMD EPYC)."]}}